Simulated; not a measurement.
{"formula": "TiFeNi2", "space_group": "P4/mmm", "property": "magnetic moments under pressure", "method": {"name": "r²SCAN, from cells of slightly less and more volume with the shape and atoms relaxed, at 0 K", "program": "dft", "known_error": "In our tests of r²SCAN on three strongly magnetic metals, the net moment's fall with pressure was within 12% of the measured one in two of them, but three times too small in YFe₂, and in 29 crystals whose d ln m/d ln V was 1 or more, another meta-GGA found no magnetic order in half, and typically differed by a factor of two in the rest."}, "notes": ["The remaining notes are on the crystal's structure and ground state.", "r²SCAN puts the magnetic metals Cr, Fe and Co too low in energy beside many of their compounds, so one that has been made can seem unstable, most of all where that element is among its competing phases.", "r²SCAN can give a metal moments that are too large, or that the real one lacks, and can choose the wrong order."], "values": {"log_moment_slope_with_log_volume": 1.16, "hydrostatic_bulk_modulus_GPa": 186}, "structure": {"cell": {"a": 3.587, "c": 3.657}, "sites": [["Ti", "1a", 0, 0, 0], ["Fe", "1c", 0.5, 0.5, 0], ["Ni", "2e", 0, 0.5, 0.5]], "relaxed_in": "r²SCAN", "starting_structure": "a calculated one from the Alexandria database"}, "ground_state": {"method": "r²SCAN", "program": "dft", "energy_above_hull_meV_per_atom": 68, "magnetic_order": "ferrimagnetic"}, "notes_on_the_results": {"notes": ["With 2% less and more volume (steps of 0.02 in ln V), and the shape and atoms relaxed, in the same magnetic order, the pressure changes by +3.90 and −3.55 GPa, which is a bulk modulus of 186 GPa. Each 1% of volume changes a by 0.36% and c by 0.29%.", "The integral of the spin density's size, which is 1.04 μB per atom, changes by −2.30% when squeezed and by +2.35% when stretched, so d ln m/d ln V is 1.16. The net moment changes by −0.002 and +0.002 μB per formula unit."]}, "run_times": {"this_property": ["r²SCAN relaxation in a fixed cell, 5 runs (4 atoms, 4,394 k-points, spin-polarised, 1 step): 6 to 17 s each on 16 vCPUs, summing to 55 s."]}}